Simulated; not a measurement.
{"formula": "Ni3Pt5", "space_group": "P4/mmm", "property": "Raman spectrum", "method": {"name": "harmonic modes at Γ, from force constants by displacements in r²SCAN", "program": "The DFT code, with our own scripts for the modes and their symmetries", "known_error": "In our tests on 8 metals, half of 23 measured Raman lines were met within 2.1%, but three were 13 to 15% off."}, "notes": ["The lines' areas aren't calculated.", "Scattering by magnons is left out.", "The k-points can move a metal's low modes far: in our tests a denser mesh raised one by half in one metal, and made a large imaginary one real in another.", "The values leave out spin–orbit coupling.", "The remaining notes are on the crystal's structure and ground state.", "r²SCAN can give a metal moments that are too large, or that the real one lacks, and can choose the wrong order."], "caution": "Some of these results are doubtful; see the notes after them.", "structure": {"cell": {"a": 2.731, "c": 14.679}, "sites": [["Ni", "1a", 0, 0, 0], ["Ni", "2h", 0.5, 0.5, 0.3791], ["Pt", "1b", 0, 0, 0.5], ["Pt", "2g", 0, 0, 0.2606], ["Pt", "2h", 0.5, 0.5, 0.1187]], "relaxed_in": "r²SCAN", "starting_structure": "a calculated one from the Alexandria database"}, "values": {"lines_allowed_by_symmetry": 6, "strongest_line_cm-1": null, "strongest_line_percent_of_area": null, "strongest_line_efficiency_1e-9_per_cm_per_sr": null, "total_efficiency_1e-9_per_cm_per_sr": null, "lines": [{"frequency_cm-1": 55, "symmetry": "Eg", "kinetic_energy_and_motion": "Pt 96%"}, {"frequency_cm-1": 83, "symmetry": "A1g", "kinetic_energy_and_motion": "Pt 95%"}, {"frequency_cm-1": 84, "symmetry": "Eg", "kinetic_energy_and_motion": "Pt 94%"}, {"frequency_cm-1": 149, "symmetry": "A1g", "kinetic_energy_and_motion": "Pt 97%"}, {"frequency_cm-1": 163, "symmetry": "Eg", "kinetic_energy_and_motion": "Ni 90%"}, {"frequency_cm-1": 245, "symmetry": "A1g", "kinetic_energy_and_motion": "Ni 92%"}], "optical_modes_by_where_symmetry_allows_them": {"Raman": "3A1g + 3Eg", "infrared": "4A2u + 4Eu"}}, "ground_state": {"method": "r²SCAN", "program": "dft", "energy_above_hull_meV_per_atom": 1, "magnetic_order": "ferromagnetic"}, "notes_on_the_results": {"notes": ["In r²SCAN the crystal has no gap, so any laser would be in resonance.", "Its harmonic spectrum, by frozen waves, has a mode of 369i cm⁻¹ at X. Harmonic force constants are symmetric, but those from this crystal's frozen waves depart from that by up to 9.1 eV/Å², where under 0.01 is usual. So the waves' forces are unsound, perhaps because the electrons didn't keep one state as the atoms moved, and they don't show whether the crystal would distort. The same may have spoilt the numbers here. r²SCAN can invent an imaginary mode in a magnetic metal: in our test it gave a stable ferromagnet (hcp Co) a large one, in two programs."]}, "run_times": {"this_property": ["r²SCAN finite-difference Γ-point phonons with their ground state (8 atoms, 784 k-points, spin-polarised): 8.6 min on 16 vCPUs (AMD EPYC)."]}}